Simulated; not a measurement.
{"formula": "FeAl4", "space_group": "C2/c", "property": "orbital make-up of the electronic states", "method": {"name": "r²SCAN, with Löwdin's projections of the states", "program": "our DFT code", "known_error": "In our tests on 61 crystals, our DFT code and VASP agreed within 0.05 eV on a centre and 1 point on a share nine times in ten, but another choice of orbitals often changes a share by 10 to 60% of itself, and typically moves a centre by 0.1 eV, or by 0.3 for an early metal's d and 0.7 for a metal's p."}, "notes": ["Our DFT code projects the states on free atoms' orbitals, made orthogonal by Löwdin's method, and our own script averages over energy, so counts and shares are approximate.", "A shell's centre is the mean energy of the middle 80% of its filled states, over all its element's atoms, and its marks are the means around their 10% and 90% points. Its count includes its share of the bonds, so a formally empty shell has one too.", "Energies are from the Fermi level, and states are counted down to −12 eV, or −17 for Al 3p. A shell may have gaps between its marks, so its centre is a mean and needn't be a level. Weight in a distant band can pull a mark far out, and the centre too.", "Densities of states are of both spins, and are converged to about 5%, except beside narrow peaks and in dips. Those at the Fermi level are averaged over about 0.1 eV, so beside a steep edge they take in its tail.", "The rest of the states lies in shells that aren't named, such as most elements' outer s, or in no orbital, as between the atoms. Most metals' empty p shells aren't projected on, so their neighbours' counts and shares take in part of that weight.", "The remaining notes are on the crystal's structure and ground state.", "r²SCAN puts the magnetic metals Cr, Fe and Co too low in energy beside many of their compounds, so one that has been made can seem unstable, most of all where that element is among its competing phases.", "r²SCAN can give a metal moments that are too large, or that the real one lacks, and can choose the wrong order."], "values": {"filled_shells": {"Fe 3d": {"electrons_per_atom": 7.2, "centre_eV": -2.3, "lower_mark_eV": -3.8, "upper_mark_eV": -0.9}, "Al 3p": {"electrons_per_atom": 2.1, "centre_eV": -3.86, "lower_mark_eV": -7.9, "upper_mark_eV": -1.1}}, "states_at_the_fermi_level_per_eV_per_atom": 0.33, "mean_states_per_eV_per_atom_in_ranges_from_the_fermi_level": {"−1.5 to 0 eV": 0.35, "−0.3 to 0 eV": 0.38, "0 to 0.3 eV": 0.37, "0 to 1.5 eV": 0.39}, "shares_at_the_fermi_level_percent": {"Al 3p": 47, "Fe 3d": 42, "the rest": 11}, "states_at_the_fermi_level_per_eV_per_atom_of_its_element": {"Fe 3d": 0.68, "Al 3p": 0.19}}, "structure": {"cell": {"a": 13.199, "b": 11.289, "c": 8.679, "beta": 127.97}, "sites": [["Fe", "4e", 0, 0.2176, 0.25], ["Fe", "8f", 0.2103, 0.4285, 0.842], ["Al", "4c", 0.25, 0.25, 0], ["Al", "4e", 0, 0.6157, 0.25], ["Al", "8f", 0.1131, 0.0571, 0.4613], ["Al", "8f", 0.1109, 0.2918, 0.5793], ["Al", "8f", 0.1212, 0.1595, 0.1441], ["Al", "8f", 0.1187, 0.3823, 0.281], ["Al", "8f", 0.2182, 0.4705, 0.1132]], "relaxed_in": "r²SCAN", "starting_structure": "a calculated one from the Alexandria database"}, "ground_state": {"method": "r²SCAN", "program": "our DFT code", "energy_above_hull_meV_per_atom": 104, "magnetic_order": "ferromagnetic"}, "notes_on_the_results": {"notes": ["Within 1.5 eV of the Fermi level the density of states, per eV and atom and averaged over about 0.1 eV, is highest (0.55) at −1.10 eV. It stays above half of that from −1.28 to −0.73 eV. Within 1.5 eV of the Fermi level it is lowest (0.22) at −0.55 eV."]}, "run_times": {"this_property": ["Our DFT code, r²SCAN single point with density of states (30 atoms, 5×5×5 k-mesh, 810-point k-mesh for the density of states, spin-polarised): 5.1 min on 16 vCPUs (AMD EPYC)."]}}